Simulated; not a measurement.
{"formula": "C9H13N3O4", "space_group": "P-1", "property": "orbital make-up of the electronic states", "method": {"name": "r²SCAN+rVV10, with Löwdin's projections of the states", "program": "our DFT code", "known_error": "In our tests on 61 crystals, our DFT code and VASP agreed within 0.05 eV on a centre and 1 point on a share nine times in ten, but another choice of orbitals often changes a share by 10 to 60% of itself, and typically moves a centre by 0.1 eV, or by 0.3 for an early metal's d and 0.7 for a metal's p."}, "notes": ["Our DFT code projects the states on free atoms' orbitals, made orthogonal by Löwdin's method, and our own script averages over energy, so counts and shares are approximate.", "A shell's centre is the mean energy of the middle 80% of its filled states, over all its element's atoms, and its marks are the means around their 10% and 90% points. Its count includes its share of the bonds, so a formally empty shell has one too.", "Energies are from the valence-band top, and states are counted down to −12 eV. A shell may have gaps between its marks, so its centre is a mean and needn't be a level. Weight in a distant band can pull a mark far out, and the centre too.", "The shares of the highest filled and the lowest empty state are means over any states that are degenerate with them. Those within 0.3 eV can differ, since a flatter band nearby can outweigh that state.", "The rest of the states lies in shells that aren't named, such as most elements' outer s, or in no orbital, as between the atoms.", "The remaining notes are on the crystal's structure and ground state.", "In a crystal of molecules, the gap in r²SCAN+rVV10 was typically 35 to 45% narrower than by G₀W₀ in our tests."], "caution": "Some of these results are doubtful; see the notes after them.", "structure": {"cell": {"a": 3.818, "b": 9.772, "c": 13.571, "alpha": 85.68, "beta": 84.97, "gamma": 82.84}, "sites": [["C", "2i", 0.0381, 0.2117, 0.3643], ["C", "2i", 0.0387, 0.7837, 0.7347], ["C", "2i", 0.0701, 0.6163, 0.1032], ["C", "2i", 0.0567, 0.103, 0.1026], ["C", "2i", 0.1197, 0.2801, 0.8264], ["C", "2i", 0.1001, 0.6728, 0.5717], ["C", "2i", 0.1102, 0.1096, 0.2088], ["C", "2i", 0.2852, 0.4897, 0.1471], ["C", "2i", 0.3797, 0.0025, 0.3497], ["H", "2i", 0.1221, 0.3748, 0.4508], ["H", "2i", -0.0265, 0.0033, 0.0897], ["H", "2i", 0.1116, 0.4133, 0.947], ["H", "2i", 0.1403, 0.8128, 0.9198], ["H", "2i", 0.2083, 0.6987, 0.7674], ["H", "2i", 0.2603, 0.6711, 0.055], ["H", "2i", 0.2407, 0.7127, 0.504], ["H", "2i", 0.219, 0.5836, 0.265], ["H", "2i", 0.3026, 0.1142, 0.0566], ["H", "2i", 0.284, 0.1773, 0.6571], ["H", "2i", 0.2725, 0.5943, 0.6113], ["H", "2i", 0.3525, 0.1018, 0.54], ["H", "2i", 0.4447, 0.922, 0.2097], ["O", "2i", 0.0364, 0.2891, 0.7371], ["O", "2i", 0.3446, 0.1889, 0.8611], ["O", "2i", 0.3593, 0.4937, 0.2405], ["O", "2i", 0.3966, 0.391, 0.0991], ["N", "2i", 0.2413, 0.1059, 0.406], ["N", "2i", 0.3167, 0.004, 0.2525], ["N", "2i", 0.4165, 0.1042, 0.6118]], "relaxed_in": "r²SCAN+rVV10", "starting_structure": "a measured one from the Crystallography Open Database"}, "values": {"filled_shells": {"C 2p": {"electrons_per_atom": 2.5, "centre_eV": -5.16, "lower_mark_eV": -8.6, "upper_mark_eV": -2.1}, "H 1s": {"electrons_per_atom": 0.6, "centre_eV": -5.69, "lower_mark_eV": -9.8, "upper_mark_eV": -3.1}, "O 2p": {"electrons_per_atom": 4.7, "centre_eV": -3.24, "lower_mark_eV": -7.7, "upper_mark_eV": -0.7}, "N 2p": {"electrons_per_atom": 3.8, "centre_eV": -5.19, "lower_mark_eV": -10.3, "upper_mark_eV": -0.8}}, "shares_within_0.3_eV_of_the_valence_band_top_percent": {"O 2p": 56, "N 2p": 21, "C 2p": 20, "H 1s": 1, "the rest": 2}, "shares_within_0.3_eV_of_the_conduction_band_bottom_percent": {"C 2p": 61, "N 2p": 26, "H 1s": 9, "the rest": 4}, "shares_of_the_highest_filled_state_percent": {"N 2p": 48, "C 2p": 32, "O 2p": 19, "H 1s": 1, "the rest": 1}, "shares_of_the_lowest_empty_state_percent": {"C 2p": 64, "N 2p": 24, "H 1s": 9, "the rest": 4}}, "ground_state": {"method": "r²SCAN+rVV10", "program": "our DFT code", "energy_above_hull_meV_per_atom": 128, "magnetic_order": "none"}, "notes_on_the_results": {"notes": ["What a shell has below the lowest energy that is counted, as in the 2s bands of N, O and F, is left out, so its count can be short. That limit may run through a band here, so the marks and centres of N 2p may depend on it.", "The remaining notes are on the crystal's structure and ground state.", "Its volume ends 8% smaller and its cell's a ends 7% shorter than in the measured structure from which it began. The calculation leaves out thermal and zero-point expansion."]}, "run_times": {"this_property": ["Our DFT code, r²SCAN+rVV10 single point with density of states (58 atoms, 63 k-points, 450-point k-mesh for the density of states): 3.5 min on 16 vCPUs (Intel Xeon)."]}}